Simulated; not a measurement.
{"formula": "Rb8CmO6", "space_group": "P-1", "property": "band gap", "method": {"name": "HSE06, without phonons or spin–orbit coupling, but for the values that name the coupling", "program": "dft", "known_error": "We have no test on such magnets, and in our tests on four magnetic dioxides of actinides HSE06 missed the measured gap by 0.3 eV on average."}, "notes": ["The least direct gap is taken within one spin.", "HSE06's band edges were sought on its k-mesh, at points where the ground state's bands lie at or near their edges, and where its own levels pointed to a narrower gap. So a place that symmetry doesn't fix is usually taken from those bands, and is only rough.", "That is with the moments along c, and is only an estimate, since a magnet's band edges may be other states in the two methods.", "Coordinates of k are in the reciprocal axes of the conventional cell.", "The remaining notes are on the crystal's structure and ground state.", "Nearly all the compounds of Cm from which the hull is built are copies of like elements' compounds, so a missing competing phase is likelier than usual.", "A partly filled 5f shell has several states in r²SCAN, and a calculation can end in one that is up to 0.1 eV per atom above the lowest, with another gap and another ranking of the magnetic orders. An order of the 5f electrons can distort a crystal far more here than it really does: in our tests it strained a cubic one by 3.5%.", "The ground state's moments on curium are the spins alone, without the orbital moments that spin–orbit coupling brings. The real moments on curium, and their order, may be quite different, or they may vanish.", "r²SCAN puts the filled 5f levels of curium too high and the empty ones too low, so the real gap may be much wider than r²SCAN's, as it was by 1.5 to 2 eV in our tests of three dioxides.", "r²SCAN+rVV10 can choose the wrong magnetic order, or give one to a crystal that really has none."], "caution": "The crystal's structure or ground state is in some doubt; see the notes after the results.", "structure": {"cell": {"a": 7.049, "b": 7.172, "c": 8.497, "alpha": 65.26, "beta": 66.01, "gamma": 60.7}, "sites": [["Rb", "2i", 0.0875, 0.7611, 0.6646], ["Rb", "2i", 0.2515, 0.5144, 0.3437], ["Rb", "2i", 0.3269, 0.3569, 0.9933], ["Rb", "2i", 0.4809, 0.0961, 0.6814], ["Cm", "1a", 0, 0, 0], ["O", "2i", 0.0662, 0.3398, 0.8063], ["O", "2i", 0.209, 0.9386, 0.1577], ["O", "2i", 0.3293, 0.7879, 0.8057]], "relaxed_in": "r²SCAN+rVV10", "starting_structure": "a guess, made by putting other elements into another crystal's structure, with its cell estimated from like compounds, by learned potentials and a fit to DFT's volumes"}, "values": {"band_gap_eV": 1.69, "gap_type": "indirect", "valence_top_at": "zone-boundary point k = (0, 0.5, 0.5)", "conduction_bottom_at": "near k = (0.27, 0.14, 0.27)", "least_direct_gap_eV": 1.77, "least_direct_gap_at": "zone-boundary point k = (0, 0.5, 0.5)", "band_gap_with_spin_orbit_eV": 1.59}, "ground_state": {"method": "r²SCAN+rVV10", "program": "dft", "energy_above_hull_meV_per_atom": 66, "band_gap_eV": 0.64, "band_gap_with_spin_orbit_eV": 0.54, "magnetic_order": "ferromagnetic", "kind_of_order_is_decided_in_this_method": false}, "notes_on_the_results": {"notes": ["Both edges belong to the majority spin.", "The gap with spin–orbit coupling is HSE06's, less the 0.10 eV that the coupling takes from the gap in r²SCAN+rVV10 on this structure.", "The coupling changes the ground state's gap by at most a third, and on average narrows its direct gaps by under a third of the least one, so the bands are taken not to be inverted by it.", "The remaining notes are on the crystal's structure and ground state.", "The crystal's relaxation began in space group R-3 with 15 atoms in the primitive cell, and didn't keep that symmetry.", "The crystal's strongest bonds, judged by their lengths, formed layers before its relaxation, and now form a three-dimensional network.", "The magnetic order is undecided, since the lowest states are too close to rank with confidence. The spins lie 7.0 Å or more apart and hardly couple, so they would be paramagnetic at all but the lowest temperatures."]}, "run_times": {"this_property": ["HSE06 single point with band energies, 2 runs (15 atoms, 3×3×3 k-mesh, bands at 10 k-points, spin-polarised): 6.5 to 9.4 min each on 16 vCPUs (Intel Xeon).", "PBEsol+U single point, 2 runs (15 atoms, 8 k-points, spin-polarised): 13 to 14 s each on 4 vCPUs (Intel Xeon).", "PBEsol+U search for the lowest filling of the orbitals (15 atoms, 8 k-points, spin-polarised, light settings): 10 s on 4 vCPUs (Intel Xeon).", "Together these used 4.3 vCPU-hours."]}}